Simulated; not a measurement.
{"formula": "C24H16Mo3N4O9", "space_group": "C2", "property": "refractive index and optical absorption", "method": {"name": "r²SCAN+rVV10 by independent particles, moved to HSE06's gap, without excitons, local fields, phonons or spin–orbit coupling", "program": "dft", "known_error": "In our tests on 54 crystals with direct gaps over 1.2 eV, it missed the refractive index measured below the gap by 3% on average, while Abbe numbers were about a quarter too high, and absorption near the edge was often only half the measured."}, "notes": ["Local fields would lower the index and the absorption most for light polarised perpendicular to its chains.", "The onsets share the error of HSE06's gap. In our tests on 25 oxides of early transition metals to which it gave 2 to 4 eV, HSE06 missed the measured gap, mostly an edge of absorption, by 0.4 eV on average, and was usually too wide.", "Coordinates of k are in the reciprocal axes of the conventional cell.", "The remaining notes are on the crystal's structure and ground state.", "The gap in r²SCAN+rVV10 is typically 20 to 30% too narrow, by our tests."], "structure": {"cell": {"a": 14.959, "b": 9.612, "c": 10.152, "beta": 118.85}, "sites": [["N", "4c", 0.0271, 0, 0.3574], ["N", "4c", 0.155, 0.8698, 0.763], ["H", "4c", 0.0472, 0.4016, 0.3564], ["H", "4c", 0.0916, 0.5751, 0.0828], ["H", "4c", 0.0947, 0.3122, 0.0907], ["H", "4c", 0.1429, 0.416, 0.7672], ["H", "4c", 0.1834, -0.0059, 0.4609], ["H", "4c", 0.2045, 0.25, 0.4699], ["H", "4c", 0.1911, 0.7968, 0.1355], ["H", "4c", 0.2409, 0.6907, 0.8135], ["Mo", "2a", 0, 0.9505, 0], ["Mo", "4c", 0.0027, 0.7585, 0.3167], ["C", "4c", 0.0423, 0.289, 0.3577], ["C", "4c", 0.0546, 0.2262, 0.7045], ["C", "4c", 0.0582, 0.0795, 0.7022], ["C", "4c", 0.1174, 0.0621, 0.4161], ["C", "4c", 0.1283, 0.2068, 0.4189], ["C", "4c", 0.1475, 0.3036, 0.7658], ["C", "4c", 0.1546, 0.0104, 0.7634], ["C", "4c", 0.1623, 0.5167, 0.1262], ["C", "4c", 0.1634, 0.3737, 0.1298], ["C", "4c", 0.2388, 0.2375, 0.8199], ["C", "4c", 0.2433, 0.8033, 0.8147], ["C", "4c", 0.2451, 0.0897, 0.8201], ["O", "2b", 0, 0.7592, 0.5], ["O", "4c", 0.0303, 0.836, 0.8842], ["O", "4c", 0.0556, 0.6031, 0.7575], ["O", "4c", 0.1032, 0.0541, 0.1076], ["O", "4c", 0.1304, 0.7377, 0.3786]], "relaxed_in": "r²SCAN+rVV10", "starting_structure": "a measured one from the Crystallography Open Database"}, "values": {"refractive_index_at_long_wavelengths": 1.96, "electronic_permittivity": 3.84, "refractive_index_at_589_nm": 2.06, "refractive_index_at_589_nm_by_polarisation": {"at 3° from c": 1.74, "along b": 2.12, "nearly perpendicular to the bc plane": 2.27}, "birefringence_at_long_wavelengths": 0.452, "birefringence_at_589_nm": 0.534, "abbe_number": 13, "onset_of_direct_absorption_at_1_per_μm_eV": 3.37, "onset_above_band_gap_eV": 0.04, "onset_of_direct_absorption_at_10_per_μm_eV": 3.89, "direct_absorption_at_589_nm_per_μm": 0, "efficiency_of_an_ideal_solar_cell_0.5_μm_thick_by_direct_absorption_percent": 1.8}, "ground_state": {"method": "r²SCAN+rVV10", "program": "dft", "energy_above_hull_meV_per_atom": 193, "magnetic_order": "none"}, "notes_on_the_results": {"notes": ["Every transition is moved up by 0.63 eV, which makes the least direct gap 3.36 eV, as in HSE06. The band gap in HSE06 is 3.33 eV, and without phonons nothing is absorbed between the two.", "The transition across r²SCAN+rVV10's least direct gap, at the zone-boundary point k = (0, 0, 0.5), is weak: its Kane energy 2|p|²/m is 0.06 eV, as a mean over polarisations. The first transition at that point whose mean Kane energy is 1 eV or more lies 0.92 eV higher.", "Some polarisation reaches 1 per μm at 3.36 eV, and at 3.90 eV all of them do, a spread of 0.55 eV. The first polarisation lies nearly perpendicular to the bc plane and the last along c, 81° apart.", "Up to 10 eV, the mean ε₂, smoothed by 0.1 eV, has peaks of 7.0 at 4.5 eV, 4.6 at 5.7 eV and 2.4 at 9.1 eV."]}, "run_times": {"this_property": ["HSE06 single point with band energies (56 atoms, 18 k-points, bands at 5 k-points): 70 s on 32 vCPUs (AMD EPYC).", "r²SCAN+rVV10 single point with independent-particle optics, 2 runs (56 atoms, 36 k-points): 53 s (1 k-point for the optics, 97 empty bands) and 14 min (162 empty bands, k·p interpolation between the k-points) on 16 vCPUs (AMD EPYC).", "Together these used 4.5 vCPU-hours."]}}